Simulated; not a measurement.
{"material": "amorphous Fe₇₅Co₁₅B₁₀", "nominal_atomic_percent": {"B": 10.0, "Co": 15.0, "Fe": 75.0}, "how_its_cells_were_made": "The learned potential PET-OMat-S 1.0 cooled 4 melts of about 100 atoms (starting temperature 2600 to 2800 K) at 73 to 77 K/ps, with its pressure corrected to DFT's, to 45% of their starting temperature, and then to 300 K in a few ps. VASP, in r²SCAN at one k-point, with collinear spin from a ferromagnetic start, then relaxed each glass's atoms and volume at 0 K. So fast a quench leaves more disorder than a real glass has, and the composition may really crystallise or unmix.", "cell": "Number 4 of 4. One cell's values scatter about the glass's.", "atoms_in_the_cell": {"B": 10, "Co": 16, "Fe": 77}, "structure": {"method": "A learned potential's quench, relaxed in r²SCAN by VASP.", "cubic_cell_side_angstrom": 10.491, "positions_angstrom": {"B": [[8.81, 8.33, 2.46], [5.62, 6.27, 9.64], [7.19, 3.19, 6.64], [1.83, 6.5, 1.76], [9.3, 3.24, 2.48], [3.24, 6.97, 4.48], [6.32, 1.12, 3.5], [8.85, 0.16, 6.88], [6.2, 3.71, 2.22], [6.86, 8.75, 4.57]], "Co": [[0.39, 6.72, 8.02], [8.89, 6.73, 1.09], [3.06, 1.74, 2.69], [10.4, 0.05, 5.48], [1.34, 2.17, 4.71], [0.21, 10.42, 7.89], [10.21, 4.17, 7.3], [9.49, 1.71, 8.52], [1.43, 6.11, 3.83], [7.23, 1.23, 7.52], [5.91, 9.95, 8.76], [8.66, 9.4, 0.74], [5.53, 1.67, 1.56], [3.28, 8.89, 5.17], [1.4, 0.94, 9.66], [3.84, 10.49, 0.45]], "Fe": [[10.24, 6.39, 5.77], [0.65, 3.07, 9.61], [5.0, 1.52, 9.59], [9.02, 3.25, 0.39], [7.56, 3.03, 3.9], [7.34, 6.93, 5.61], [0.4, 9.03, 9.83], [3.72, 4.44, 7.03], [9.06, 7.52, 9.36], [9.25, 8.44, 6.98], [1.99, 5.04, 8.64], [2.67, 8.32, 2.97], [2.34, 0.27, 6.29], [6.69, 7.57, 8.16], [1.01, 2.2, 7.11], [5.8, 5.78, 1.17], [1.98, 4.51, 0.63], [5.11, 7.85, 3.93], [6.29, 5.13, 7.8], [4.68, 0.61, 7.1], [1.57, 4.35, 5.8], [2.37, 7.67, 8.82], [1.58, 10.48, 1.4], [4.31, 10.26, 2.74], [7.48, 1.39, 9.93], [6.93, 7.84, 0.11], [3.69, 4.95, 4.6], [0.79, 8.37, 4.66], [8.87, 8.58, 4.48], [0.05, 5.09, 1.92], [1.8, 0.04, 3.81], [2.53, 8.4, 0.65], [6.94, 9.43, 6.56], [8.01, 1.47, 1.94], [4.21, 6.38, 8.23], [8.33, 9.8, 8.88], [6.13, 1.8, 5.5], [9.87, 10.14, 2.75], [6.47, 3.48, 0.13], [4.24, 3.96, 1.7], [2.4, 6.6, 6.37], [3.52, 6.27, 0.12], [1.34, 8.67, 6.98], [2.99, 10.09, 8.73], [0.86, 6.68, 10.49], [6.25, 10.09, 0.58], [7.96, 4.69, 2.02], [6.98, 9.74, 2.78], [10.17, 4.09, 4.2], [9.84, 0.82, 0.25], [4.94, 8.18, 1.6], [5.32, 10.16, 4.87], [6.07, 5.3, 3.61], [2.92, 2.28, 0.4], [2.12, 3.85, 3.15], [0.36, 7.97, 2.19], [7.56, 5.55, 9.89], [5.71, 4.21, 5.63], [3.64, 6.11, 2.53], [4.66, 8.28, 9.73], [9.1, 2.31, 6.12], [4.91, 6.65, 5.99], [8.22, 4.66, 5.62], [4.31, 4.2, 9.59], [9.79, 1.72, 3.79], [9.92, 5.1, 9.6], [5.46, 2.88, 7.73], [4.96, 2.78, 3.67], [8.12, 3.56, 8.46], [8.6, 5.99, 7.59], [7.97, 0.34, 4.82], [0.63, 2.33, 1.82], [4.22, 8.64, 7.26], [7.1, 7.3, 2.82], [9.2, 6.37, 3.64], [3.07, 2.29, 8.27], [3.56, 2.42, 5.67]]}}, "density": {"method": "The volume that VASP's r²SCAN gave after the learned potential's quench.", "known_error": "Against 31 measured amorphous metals it was 3% high on average, and its root-mean-square error in a change was 9%.", "g_per_cm3": 7.7}}